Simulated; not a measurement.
{"formula": "MgRu2Ge", "space_group": "Cmcm", "property": "plasma frequency and Fermi velocity", "method": {"name": "r²SCAN", "program": "The DFT code and BoltzTraP2 26.3.1", "known_error": "In our tests on 28 metals, its plasma frequencies missed the measured ones by 13% in the median and were mostly too high, most of all in the magnets Fe and FeSn, at 1.7 and 2.6 times the measured."}, "notes": ["BoltzTraP2 interpolated the bands from 770 irreducible k-points. The sums over the Fermi surface are at 300 K, without spin–orbit coupling. The plasma frequency is Drude's, unscreened. All electrons are taken to have one mean free path λ, which isn't calculated. Correlations that make electrons heavier are left out."], "values": {"plasma_frequency_eV": 4.69, "rms_fermi_velocity_1e5_m_per_s": 5.07, "resistivity_times_mean_free_path_1e-16_ohm_m2": 12.3, "lowest_plasma_frequency_eV": 2.77, "highest_plasma_frequency_eV": 6.09, "resistivity_times_mean_free_path_along_best_axis_1e-16_ohm_m2": 7.35, "resistivity_times_mean_free_path_along_worst_axis_1e-16_ohm_m2": 29.4}, "structure": {"cell": {"a": 3.011, "b": 10.665, "c": 7.353}, "sites": [["Mg", "4c", 0, 0.0258, 0.25], ["Ru", "8f", 0, 0.3644, 0.0225], ["Ge", "4c", 0, 0.7648, 0.25]], "relaxed_in": "r²SCAN", "starting_structure": "a calculated one from the Alexandria database"}, "ground_state": {"method": "r²SCAN", "program": "dft", "energy_above_hull_meV_per_atom": 111, "magnetic_order": "none"}, "notes_on_the_results": {"notes": ["The plasma frequency is 6.09 eV along c, 4.60 along a and 2.77 along b, with a root mean square of 4.69. On their own k-mesh, these sums have 0.48 states per eV and atom at the Fermi level.", "The resistivity times λ is 7.35 × 10⁻¹⁶ Ω m² along c, 13.5 along a and 29.4 along b, with a harmonic mean of 12.3."]}, "run_times": {"this_property": ["r²SCAN single point with band energies (8 atoms, 432 k-points, bands at 120 k-points): 29 s on 4 vCPUs (Intel Xeon).", "r²SCAN single point with band energies, 4 runs (8 atoms, 432 k-points): from 9 s (bands at 770 k-points) to 17 s (bands at 339 k-points) on 16 vCPUs, summing to 57 s.", "BoltzTraP2, band interpolation and Boltzmann transport, 3 runs (8 atoms, 8 bands): from 6 s (120 irreducible k-points) to 8 s (770 irreducible k-points) on 4 vCPUs (AMD EPYC), summing to 21 s.", "Together these used 19 vCPU-minutes."]}}